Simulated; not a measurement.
{"formula": "Ba2YTaO6", "space_group": "I4/m", "property": "point defect", "of": {"defect": "interstitial H"}, "method": {"name": "r²SCAN supercell at one k-point, searched from several starting structures in PBEsol, relaxed in VASP, given its energies by single points in our DFT code, corrected for its size, and set against HSE06's band edges", "program": "VASP 6.6.1 for the supercells' structures, with our DFT code for their energies, our DFT code for the band edges and the permittivity, and pydefect 0.10.1 for the correction", "known_error": "Hydrogen's levels were 0.07 eV from measured ones on average in eight semiconductors, though in wide gaps it came out deep where a shallow state is also seen; formation energies were 0.5 eV off for Schottky and Frenkel pairs, nearly all in halides, and a like calculation of neutral oxygen vacancies was 0.8 eV off. All those tests but the oxygen vacancies' had VASP's energies for the supercells, and not our DFT code's. The cells weren't relaxed again in our DFT code, which would usually change the energies only slightly."}, "notes": ["Charges from +1 to −1 were calculated, in a supercell of 60 atoms whose images lie 10.3 Å apart. There, at one mean-value k-point, away from Γ, VASP relaxed twelve defect structures with PBEsol, and then, with r²SCAN, the best at each charge that the defect held. A relaxation stops, often at its first step in the second functional, once it is predicted to gain under 4 meV more in the first or 8 meV in the second, and that gain is counted. One that runs out of steps may have up to 50 meV left. The size correction (after Kumagai and Oba) uses a static permittivity of 34 to 36 by axis.", "Only its likeliest places were calculated, so a lower one may have been missed. Only the nearest neighbours are listed, so longer bonds may be left out. In such a compound of Ta, HSE06's gap may be too wide as well as too narrow, and the levels' depths err with it. The edges' error also passes into the formation energies of charged states, and of those with a shallow or localised carrier.", "The remaining notes are on the crystal's structure and ground state.", "In a wide-gap oxide of Ti, V, Nb, Ta, Mo or W, the gap in r²SCAN is typically 0 to 15% below the measured edge of absorption, by our tests."], "caution": "Some of these results are doubtful; see the notes after them.", "values": {"host_band_gap_eV": 5.06, "stable_charges": [1, -1], "transition_levels": [{"charges": "+1/-1", "above_valence_band_eV": 4.02, "below_conduction_band_eV": 1.04}], "formation_energy_with_fermi_level_at_valence_band_top_eV": {"+1": -1.7, "-1": 6.35}, "formation_energy_with_fermi_level_in_mid_gap_eV": 0.84, "growth_for_these_energies": {"favours_the_defect": "most", "chemical_potentials_from_elements_at_0_K_eV": {"H": -0.71}, "in_equilibrium_with": ["H₂ gas at 1000 K and 1 bar"]}}, "structure": {"cell": {"a": 5.965, "c": 8.48}, "sites": [["Ba", "4d", 0, 0.5, 0.25], ["Y", "2a", 0, 0, 0], ["Ta", "2b", 0, 0, 0.5], ["O", "4e", 0, 0, 0.2645], ["O", "8h", 0.2394, 0.29, 0]], "relaxed_in": "r²SCAN", "starting_structure": "a calculated one from the Materials Project"}, "ground_state": {"method": "r²SCAN", "program": "our DFT code", "energy_above_hull_meV_per_atom": 0, "magnetic_order": "none"}, "notes_on_the_results": {"notes": ["Aligned by the mean electrostatic potential, HSE06's valence-band top lies 0.73 eV below r²SCAN's, and its conduction-band bottom 0.28 eV above r²SCAN's, whose gap is 4.05 eV with the supercell's settings. These values leave out spin–orbit coupling, which narrows the ground state's gap by 0.07 eV. Unless it is said below, a deep level stays put while those edges move, so its depth changes by that edge's shift.", "The formation energies and levels are from single points in our DFT code with r²SCAN, at the same k-point, on the structures that VASP relaxed: the perfect cell's and the defect's at charges of +1, 0 and −1, and also as the trapped electron distorts it. The elements' energies are our DFT code's too, as the chemical potentials are. The structures, the spins and the orbitals that decide which states count are VASP's. So are r²SCAN's own gap and band edges above.", "The level (+1/−1) takes more than one electron at once (negative U), and there the charge 0 lies 0.84 eV higher with its electron self-trapped (and its self-interaction taken out).", "At a charge of +1, it has 1 O at 0.98 Å. At a charge of −1, it has 1 Ta at 1.87 Å, 2 O at 2.16 Å and 2 Ba at 2.47 Å, and 2 O atoms have moved 0.6 to 0.7 Å away from it.", "These further numbers aren't settled. The distortion that traps the electron costs 0.72 eV, so that its light would peak at 4.13 eV.", "With the Fermi level at the valence-band top, the formation energy is 3.16 eV at a charge of 0. By these runs that charge is never stable.", "H₂ is taken as no richer than at 1000 K and 1 bar, and all else is at 0 K. Steam and hydrogen's other gaseous compounds are counted only as solids at 0 K, so in a crystal that hydrogen reduces easily the true formation energy is higher. With the Fermi level less than 1.70 eV above the valence-band top its energy is below zero, so it would form until it had pushed the Fermi level back."]}, "run_times": {"this_property": ["Our DFT code, HSE06 single point with band energies (10 atoms, 4×4×4 k-mesh, bands at 2 k-points): 33 s on 16 vCPUs (Intel Xeon).", "Our DFT code, r²SCAN single point with band energies (10 atoms, 5×5×5 k-mesh, bands at 4 k-points): 14 s on 4 vCPUs (Intel Xeon).", "Our DFT code, r²SCAN DFPT Γ-point phonons, permittivity and Born charges with their ground state (10 atoms, 4×4×4 k-mesh, further k-points of its own for the field's response): 20 s on 16 vCPUs (AMD EPYC).", "pydefect, finite-size charge corrections, 16 runs: 2 to 3 s each on 4 vCPUs, summing to 37 s.", "Our DFT code, r²SCAN single point, 5 runs (1 k-point): from 21 s (60 atoms) to 52 s (61 atoms, spin-polarised) on 4 vCPUs (Intel Xeon), summing to 3.0 min.", "Our DFT code, r²SCAN single point with band energies (10 atoms, 5×5×5 k-mesh, bands at 16 k-points): 16 s on 4 vCPUs (Intel Xeon).", "Its runs, timed or not, include those on the perfect crystal, and any on an element, but not those behind its hull of competing phases."]}}